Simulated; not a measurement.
{"formula": "CeS", "space_group": "Fm-3m", "property": "relaxed structure and ground state", "method": {"name": "r²SCAN", "program": "dft", "in_general": "The crystal is relaxed with density functional theory in a plane-wave PAW code, using r²SCAN, a meta-GGA functional, with spin. DFT starts from a learned potential's guess (PET-MAD or PET-OMat) where that lies near the starting structure, and from the starting structure too where the guess goes far. A few collinear magnetic orders are tried wherever a moment survives, and the relaxation keeps the starting symmetry unless such an order lowers it. All this is at 0 K, for perfectly ordered crystals, without zero-point energy, spin–orbit coupling, a Hubbard U or long-range dispersion forces.", "caveats": ["The ground state's runs didn't search the filling of the open d or f shell, so a state of lower energy, perhaps with a gap, may have been missed."]}, "notes": ["r²SCAN leaves the 4f electron of trivalent Ce at the Fermi level, which can make an insulator a metal. A partly filled 4f shell has several states in r²SCAN, and a calculation can end in one that is up to 0.1 eV per atom above the lowest."], "caution": "Some of these results are doubtful; see the notes after them.", "values": {"volume_Å3_per_atom": 24.49, "density_g_per_cm3": 5.84, "formation_energy_eV_per_atom": -2.349, "cohesive_energy_eV_per_atom": 5.81, "band_gap_eV": 0.0, "magnetic_order": "antiferromagnetic", "net_spin_moment_μB_per_formula_unit": 0.0, "largest_atomic_spin_moment_μB": 1.03}, "structure": {"cell": {"a": 5.808}, "sites": [["Ce", "4a", 0, 0, 0], ["S", "4b", 0.5, 0.5, 0.5]], "relaxed_in": "r²SCAN", "starting_structure": "a measured one from the Crystallography Open Database", "before_relaxation": {"space_group": "Fm-3m", "cell": {"a": 5.778}, "sites": [["Ce", "4a", 0, 0, 0], ["S", "4b", 0.5, 0.5, 0.5]]}}, "measured": ["Measured at an unlisted temperature: a = 5.778 Å (Wyckoff, Crystal Structures, volume 1, 1963; COD 9008614). The relaxed volume is 1.6% larger."], "notes_on_the_results": {"notes": ["Relaxed CeS: space group Fm-3m, 2 atoms in the primitive cell, 24.49 Å³ per atom, 5.84 g/cm³", "Neighbours: Ce has 6 S at 2.90 Å [CeS₆ octahedron]. S has 6 Ce at 2.90 Å.", "Formation energy: −2.349 eV per atom, from fcc Ce (space group Fm-3m) and orthorhombic S₈ (space group Fddd).", "Cohesive energy: 5.81 eV per atom, from free atoms. The elements' own are Ce 3.97, S 2.95. The calculated values leave out spin–orbit coupling.", "Magnetism: antiferromagnetic, with no net moment. Spins are opposed in 2/3 of the Ce–Ce pairs at 4.11 Å and in 1/3 at 5.81 Å. The pairs that S bridges at over 140° are Ce–S–Ce at 5.81 Å (180°), 1/3 opposed. The moments within atomic spheres, whose radii are about 0.4 of each atom's shortest bond and so grow with it, are Ce ±1.03 μB.", "This is the lowest state found from five collinear starts. On the structure relaxed from parallel spins, rougher runs with fewer k-points give the states these energies in meV per Ce, by the share of Ce–Ce pairs that are opposed: this order (2/3 at 4.11 Å and 1/3 at 5.81 Å), −16.3; 2/3 at 4.11 Å and none at 5.81 Å, −10.3; parallel, 0; half at 4.11 Å and all at 5.81 Å, +83. With the full k-points, and relaxed only where that promised a gain, this state lies 13.1 meV per Ce below parallel spins. This order promised next to none, so its structure is the one to which the parallel start relaxed. The list leaves out the state without moments, which lies at +236.", "Band gap (r²SCAN): none, so it is a metal. The density of states at the Fermi level, averaged over about 0.1 eV, is 0.85 per eV per atom."], "on_the_method": {"caveats": ["The calculated values leave out spin–orbit coupling."]}}, "run_times": {"this_calculation": ["r²SCAN single point, 7 runs: from 2 s (2 atoms, 10×10×10 k-mesh, light settings) to 22 s (8 atoms, 432 k-points, spin-polarised, light settings) on 4 vCPUs, summing to 63 s.", "r²SCAN single point (8 atoms, 1,024 k-points, spin-polarised): 57 s on 16 vCPUs (Intel Xeon).", "r²SCAN relaxation, 2 runs (2 atoms, spin-polarised): 22 s (2,000 k-points, 6 steps) and 28 s (16×16×16 k-mesh, 4 steps) on 4 vCPUs (AMD EPYC).", "r²SCAN relaxation (4 atoms, 2,048 k-points, spin-polarised, 4 steps): 56 s on 16 vCPUs (AMD EPYC).", "r²SCAN single point with band energies (8 atoms, 1,024 k-points, bands at 105 k-points, spin-polarised): 38 s on 16 vCPUs (AMD EPYC).", "Together these used 48 vCPU-minutes."]}}